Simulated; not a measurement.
{"formula": "LiOH", "space_group": "P4/nmm", "property": "relaxed structure and ground state", "method": {"name": "AM05", "program": "VASP 6.6.1", "in_general": "The crystal is relaxed with density functional theory in VASP, a plane-wave PAW code, using AM05, a GGA functional, with spin. DFT starts from a learned potential's guess (PET-MAD or PET-OMat) where that lies near the starting structure, and from the starting structure too where the guess goes far. A few collinear magnetic orders are tried wherever a moment survives, and the relaxation keeps the starting symmetry unless such an order lowers it. All this is at 0 K, for perfectly ordered crystals, without zero-point energy, spin–orbit coupling, a Hubbard U or long-range dispersion forces. VASP gives the energies, forces and stresses, and our own optimiser moves the atoms and the cell, with the stress corrected for the finite cutoff."}, "structure": {"origin_choice": 2, "cell": {"a": 3.556, "c": 4.579}, "sites": [["Li", "2a", 0.75, 0.25, 0], ["O", "2c", 0.25, 0.25, 0.1838], ["H", "2c", 0.25, 0.25, 0.3955]], "relaxed_in": "AM05", "starting_structure": "a measured one from the Crystallography Open Database", "before_relaxation": {"space_group": "P4/nmm", "origin_choice": 2, "cell": {"a": 3.546, "c": 4.334}, "sites": [["Li", "2a", 0.75, 0.25, 0], ["O", "2c", 0.25, 0.25, 0.1941], ["H", "2c", 0.25, 0.25, 0.4072]]}}, "values": {"volume_Å3_per_atom": 9.65, "density_g_per_cm3": 1.37, "band_gap_eV": 4.04, "least_direct_gap_eV": 4.04, "magnetic_order": "none"}, "measured": ["Measured at an unlisted temperature: a = 3.546 Å and c = 4.334 Å (Wyckoff, Crystal Structures, volume 1, 1963; COD 9008958). The relaxed volume is 6.2% larger. In the measured cell, the relaxed fractional coordinates put every atom within 0.06 Å of its measured place."], "notes_on_the_results": {"notes": ["Relaxed LiOH: space group P4/nmm, 6 atoms in the primitive cell, 9.65 Å³ per atom, 1.37 g/cm³", "Neighbours: Li has 4 O at 1.97 Å [LiO₄, with angles of 101 and 129°]. O has 1 H at 0.97 Å and 4 Li at 1.97 Å. H has 1 O at 0.97 Å. The shortest Li–Li distance is 2.51 Å.", "The strongest bonds, judged by their lengths, form layers, and the shortest contact between those is H–H at 2.69 Å. Between atoms other than H it is O–O at 3.84 Å.", "Elemental O couldn't be calculated in AM05, so there is no formation energy.", "Magnetism: no moments survive from a start with parallel spins.", "Band gap (AM05): 4.04 eV, direct, at Γ."]}, "run_times": {"this_calculation": ["VASP, AM05 single point (6 atoms, 96 k-points, spin-polarised, light settings): 12 s on 16 vCPUs (Intel Xeon).", "The learned potential PET-OMat, finite-difference Hessian to precondition DFT's relaxation, 3 runs (6 atoms): 9 to 16 s each on 4 vCPUs (AMD EPYC), summing to 38 s.", "VASP, AM05 relaxation, 3 runs (6 atoms): from 21 s (72 k-points, 3 steps) to 39 s (96 k-points, 6 steps) on 16 vCPUs, summing to 95 s.", "VASP, AM05 single point with band energies (6 atoms, 150 k-points, bands at 103 k-points): 2.9 min on 16 vCPUs (AMD EPYC).", "Together these used 78 vCPU-minutes."]}}